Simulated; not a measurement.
{"material": "amorphous Ge₄₄Sb₁₄Se₂₉Te₁₃", "family": "infrared chalcogenide glasses", "design": {"base": "Ge", "second": "Te", "second_percent": 13, "third": "Se", "third_percent": 29, "fourth": "Sb", "fourth_percent": 14}, "nominal_atomic_percent": {"Ge": 44.0, "Sb": 14.0, "Se": 29.0, "Te": 13.0}, "method": "One cell of this glass, which learned potentials quenched from the melt and DFT then relaxed. One cell's values scatter about the glass's. The melts were cooled under a load, which was chosen to bring six trial glasses near their measured densities. So fast a quench leaves more disorder than a real glass has, and the composition may really crystallise or unmix. VASP then calculated the cells in r²SCAN+rVV10 at one k-point, without spin. A cell counts as relaxed if no force is over 0.15 eV/Å. A learned potential proposes how the ions follow a strain or a field, and directions in which it slides are pinned. That can leave one cell's modulus a fifth too high. The moduli are Voigt's averages, an upper bound. Neighbours are counted within 0.4 Å of the sum of their covalent radii but not across four-membered rings, and their means are over the atoms. The mean bond length averages each kind of bond's median. The formation energy is from the elements' crystals and molecules, whose runs had their own cutoff and k-meshes, with no correction. The electrons' responses are plain r²SCAN's. The spectrum is of independent electrons on a finer mesh, with the empty bands raised by HSE06's shift. Tauc's line is fitted where α is 100,000 to 400,000 per cm. The index is at 1550 nm, from that spectrum alone. The index leaves out the defects' absorption, below the Tauc gap or under 0.25 eV in r²SCAN. A nearly gapless cell's index can be a fifth from the others'.", "check_against_measurements": {"summary": "Against measurements on chalcogenide films and glasses, this method's mean error, and its root-mean-square error in a change, were: density 3% low and 4% (32 cases, and 1 with no value); Young's modulus 14% low and 20% (32 cases); index 7% high and 11% (18 cases); dielectric constant κ 4% high and 24% (8 cases, and 2 with no value); Tauc gap 22% low and 29% (27 cases). Over amorphous materials of all sorts, they were 1% high and 2% for 50 bond lengths, and 1% high and 13% for 53 coordination numbers. Between like materials the Tauc gap did no better than predicting no change. There were too few cases to judge dielectric constant κ. No formation energy or thermal conductivity was compared.", "properties": {"density": {"bar": "met", "least_change_taken_as_resolved": "10%"}, "Young's modulus": {"bar": "missed, with an error in a change of 20%, against a bar of 13% and 44% for predicting no change", "least_change_taken_as_resolved": "22%"}, "refractive index": {"bar": "missed, with an error in a change of 11%, against a bar of 3.5% and 22% for predicting no change", "least_change_taken_as_resolved": "13%"}, "mean bond length": {"bar": "missed, with an error in a change of 2.7% among films, against a bar of 2% and 22% for predicting no change", "least_change_taken_as_resolved": "4%"}, "mean coordination number": {"bar": "missed, with an error in a change of 13% (15% among films), against a bar of 10% and 69% for predicting no change", "least_change_taken_as_resolved": "17%"}}, "failed": {"Tauc gap, between like materials": "an error in a change of 29%, against a bar of 9% and 24% for predicting no change"}}, "atoms_in_the_cell": {"Ge": 44, "Sb": 14, "Se": 29, "Te": 13}, "density_g_per_cm3": 5.201, "youngs_modulus_gpa": 31.498, "mean_coordination": 3.06, "mean_bond_length_angstrom": 2.569, "formation_energy_ev_per_atom": -0.015, "bulk_modulus_gpa": 22.244, "shear_modulus_gpa": 12.46, "failures": [], "structure_from_the_learned_potential": {"cubic_cell_side_angstrom": 14.103, "positions_angstrom": {"Ge": [[4.557, 4.379, 6.325], [7.039, 5.798, 0.152], [8.632, 0.073, 0.205], [8.253, 12.259, 3.8], [2.306, 11.175, 7.622], [0.667, 3.343, 12.006], [10.14, 8.587, 2.115], [7.815, 7.645, 1.643], [10.908, 6.455, 3.739], [9.877, 10.04, 10.623], [11.045, 10.37, 6.229], [12.904, 4.153, 1.732], [12.486, 3.025, 8.612], [8.77, 2.311, 3.864], [6.286, 9.568, 5.64], [2.248, 9.011, 6.358], [3.998, 4.616, 0.934], [10.415, 11.12, 12.74], [12.493, 14.004, 0.792], [12.1, 11.98, 2.179], [7.418, 11.17, 7.2], [9.323, 12.16, 6.028], [0.469, 0.466, 7.944], [2.06, 3.829, 8.953], [6.401, 4.655, 7.956], [1.225, 11.744, 13.206], [4.894, 3.063, 11.743], [1.783, 0.298, 1.827], [8.632, 4.153, 6.889], [10.081, 3.796, 8.876], [0.115, 12.215, 7.237], [11.813, 9.101, 9.208], [8.887, 2.523, 10.783], [9.718, 11.081, 2.232], [1.891, 11.624, 4.11], [4.971, 6.083, 4.629], [11.637, 1.981, 1.736], [4.529, 7.897, 6.34], [8.608, 11.682, 0.145], [9.076, 4.817, 4.476], [3.27, 12.57, 11.882], [0.311, 9.091, 11.58], [7.268, 6.331, 3.693], [11.497, 9.287, 14.071]], "Sb": [[2.996, 1.285, 8.412], [6.333, 10.626, 13.352], [3.65, 8.619, 10.895], [10.147, 0.424, 6.955], [9.456, 2.732, 0.45], [4.113, 11.238, 9.677], [13.443, 12.131, 4.605], [5.026, 13.145, 13.853], [10.104, 5.966, 12.035], [6.687, 13.384, 9.753], [7.696, 1.728, 6.236], [5.497, 9.07, 1.514], [12.897, 9.258, 4.636], [2.123, 3.088, 3.804]], "Se": [[10.44, 6.066, 9.487], [6.07, 11.187, 3.829], [2.186, 9.26, 13.108], [13.383, 10.253, 1.123], [8.131, 8.193, 5.076], [14.102, 8.191, 6.694], [12.692, 7.744, 12.605], [7.586, 10.769, 9.634], [3.139, 12.647, 5.883], [2.495, 5.299, 7.139], [2.442, 9.326, 3.985], [13.913, 11.327, 11.16], [3.186, 5.766, 3.083], [4.028, 2.241, 5.446], [1.379, 7.987, 9.761], [12.056, 11.501, 8.187], [10.15, 8.557, 7.482], [10.986, 1.363, 3.939], [2.955, 4.612, 11.09], [7.675, 4.834, 12.141], [13.959, 4.69, 9.631], [6.044, 13.121, 7.234], [0.438, 0.832, 3.666], [2.719, 12.227, 1.964], [0.511, 0.467, 13.912], [6.368, 4.034, 1.607], [3.541, 1.871, 1.91], [6.056, 2.764, 9.511], [6.861, 0.528, 12.7]], "Te": [[0.76, 4.863, 0.184], [7.236, 0.37, 2.636], [2.934, 1.019, 11.285], [13.046, 0.872, 9.992], [13.665, 2.338, 6.367], [11.296, 13.573, 12.632], [11.262, 2.949, 12.338], [5.818, 7.198, 8.581], [4.766, 6.987, 13.702], [9.46, 14.103, 9.68], [10.722, 5.553, 1.183], [8.458, 8.335, 11.988], [13.349, 5.338, 4.012]]}}, "structure_relaxed_by_dft": {"cubic_cell_side_angstrom": 14.137, "positions_angstrom": {"Ge": [[4.75, 4.418, 6.31], [7.092, 5.873, 0.188], [8.514, 14.132, 0.297], [8.268, 12.173, 3.836], [2.266, 11.097, 7.783], [0.719, 3.381, 11.95], [10.234, 8.631, 2.007], [7.883, 7.692, 1.709], [11.024, 6.667, 3.714], [9.874, 10.106, 10.613], [10.984, 10.367, 6.333], [12.92, 4.101, 1.681], [12.588, 3.038, 8.588], [8.875, 2.468, 3.612], [6.244, 9.619, 5.732], [2.155, 9.011, 6.413], [4.034, 4.624, 0.926], [10.383, 11.126, 12.763], [12.475, 13.913, 0.729], [12.193, 11.94, 2.187], [7.297, 11.288, 7.291], [9.26, 12.14, 6.094], [0.477, 0.351, 8.025], [2.111, 3.855, 8.95], [6.5, 4.745, 8.031], [1.183, 11.706, 13.247], [4.955, 3.096, 11.777], [1.765, 0.263, 1.803], [8.738, 4.307, 6.936], [10.193, 3.846, 8.887], [0.11, 12.142, 7.268], [11.859, 9.144, 9.264], [9.034, 2.608, 10.79], [9.792, 11.082, 2.238], [1.738, 11.702, 4.205], [5.044, 6.154, 4.603], [11.691, 1.884, 1.707], [4.47, 7.939, 6.292], [8.599, 11.662, 0.179], [9.282, 4.953, 4.59], [3.24, 12.518, 11.835], [0.281, 9.092, 11.574], [7.382, 6.38, 3.772], [11.567, 9.328, 14.04]], "Sb": [[2.967, 1.288, 8.452], [6.295, 10.649, 13.483], [3.636, 8.466, 10.894], [10.198, 0.399, 6.869], [9.405, 2.631, 0.547], [4.202, 11.105, 9.711], [13.313, 12.279, 4.655], [4.924, 13.152, 13.88], [10.12, 6.06, 12.144], [6.646, 13.658, 9.716], [7.867, 1.907, 6.106], [5.538, 9.08, 1.646], [12.815, 9.353, 4.641], [2.278, 3.07, 3.887]], "Se": [[10.753, 6.051, 9.628], [6.029, 11.198, 3.891], [2.173, 9.172, 13.106], [13.469, 10.174, 1.111], [8.149, 8.333, 5.113], [14.005, 8.187, 6.684], [12.694, 7.725, 12.608], [7.518, 10.968, 9.737], [3.092, 12.586, 5.988], [2.614, 5.246, 7.087], [2.248, 9.384, 4.043], [13.868, 11.336, 11.21], [3.201, 5.741, 3.104], [4.357, 2.29, 5.344], [1.323, 7.98, 9.743], [12.034, 11.538, 8.263], [10.212, 8.478, 7.55], [11.061, 1.476, 3.966], [2.99, 4.658, 11.104], [7.7, 4.816, 12.253], [14.052, 4.743, 9.579], [6.048, 13.345, 7.195], [0.363, 0.895, 3.548], [2.663, 12.205, 2.05], [0.508, 0.3, 13.89], [6.407, 4.142, 1.7], [3.563, 1.806, 1.903], [6.0, 2.793, 9.498], [6.78, 0.497, 12.784]], "Te": [[0.742, 4.858, 0.144], [7.19, 0.162, 2.698], [2.993, 1.005, 11.279], [13.046, 0.909, 10.039], [13.754, 2.239, 6.381], [11.333, 13.533, 12.587], [11.26, 2.96, 12.439], [5.837, 7.315, 8.51], [4.791, 7.041, 13.785], [9.473, 0.114, 9.599], [10.652, 5.446, 1.284], [8.337, 8.294, 11.721], [13.432, 5.416, 3.9]]}}, "run_times": ["melt and quench on a learned NEP in LAMMPS, and an anneal on PET-MAD-S 1.6, 6 runs (100 atoms): 723 to 1,198 s each on 4 vCPUs (AMD EPYC, Intel Xeon).", "r²SCAN+rVV10 relaxation in VASP, 6 runs (100 atoms): 530 to 1,289 s each on 16 vCPUs (AMD EPYC, Intel Xeon).", "r²SCAN response to a field in VASP, 2 runs (100 atoms): 2,922 to 3,278 s each on 16 vCPUs (AMD EPYC).", "r²SCAN+rVV10 force constants in VASP, 2 runs (100 atoms): 556 to 699 s each on 16 vCPUs (AMD EPYC).", "r²SCAN+rVV10 elastic constants in VASP, 6 runs (100 atoms): 880 to 2,252 s each on 16 vCPUs (AMD EPYC).", "HSE06 levels in VASP, 4 runs (100 atoms): 155 to 243 s each on 16 vCPUs (AMD EPYC).", "r²SCAN optical spectrum in VASP, 4 runs (100 atoms): 369 to 592 s each on 16 vCPUs (AMD EPYC, Intel Xeon).", "r²SCAN response to a field in VASP, with no result, 2 runs: 173 to 3,306 s each on 16 vCPUs (AMD EPYC, Intel Xeon)."]}